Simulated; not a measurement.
{"material": "amorphous Sb₃₃Se₄₅Te₂₂", "family": "infrared chalcogenide glasses", "design": {"base": "Se", "second": "Sb", "second_percent": 33, "third": "Te", "third_percent": 22, "fourth": null, "fourth_percent": 0}, "nominal_atomic_percent": {"Sb": 33.0, "Se": 45.0, "Te": 22.0}, "method": "One cell of this glass. A learned potential (a NEP) made a melt of about 100 atoms at 1400 K. The DFT code then cooled it on r²SCAN+rVV10's own forces, from 1200 to 300 K at 14 K/ps under 0.3 GPa, at Γ, with large-core PAW datasets, a cutoff of 300 eV, a smearing of 0.15 eV, steps of 10 fs and a loose convergence of the electrons. It then relaxed the atoms and the volume at 0 K, with its usual datasets. One cell's values scatter about the glass's. The load was chosen to bring six trial glasses near their measured densities when a learned potential cooled them. So fast a quench leaves more disorder than a real glass has, and the composition may really crystallise or unmix. The DFT code calculated the cells in r²SCAN+rVV10 at Γ, without spin. A cell counts as relaxed if no force is over 0.15 eV/Å. A learned potential proposes how the ions follow a strain or a field, and directions in which it slides are pinned. That can leave one cell's modulus a fifth too high. The moduli are Voigt's averages, an upper bound. Neighbours are counted within 0.4 Å of the sum of their covalent radii but not across four-membered rings, and their means are over the atoms. The mean bond length averages each kind of bond's median. The formation energy is from the elements' crystals, in the same build and at the same cutoff but on their own k-meshes, with no correction. The electrons' responses are plain r²SCAN's. ε∞ and the Born charges are by perturbation theory, on a shifted 2×2×2 mesh. The spectrum is the DFT code's, of independent electrons on a 2×2×2 mesh, with the empty bands raised by HSE06's shift. Tauc's line is fitted where α is 100,000 to 400,000 per cm. The index is at 1550 nm, from that spectrum alone. The index leaves out the defects' absorption, below the Tauc gap or under 0.25 eV in r²SCAN. From that cut up to the foot of the range of Tauc's fit, or to 0.2 eV above the cut if that is higher, ε₂ is capped by a curve of Tauc's form, (1 − cut/E)², which is scaled to meet the spectrum there, so that ε₂ falls to zero with no step. That shape is a choice. The cut, and the share of ε₂ that the cap keeps, are the whole glass's. A nearly gapless cell's index can be a fifth from the others'.", "check_against_measurements": "None of these values has been checked against measurements.", "atoms_in_the_cell": {"Sb": 34, "Se": 46, "Te": 22}, "density_g_per_cm3": 5.228, "youngs_modulus_gpa": null, "mean_coordination": 2.451, "mean_bond_length_angstrom": 2.67, "formation_energy_ev_per_atom": -0.112, "static_dielectric_constant": 24.12, "refractive_index": 3.352, "tauc_gap_ev": 1.214, "bulk_modulus_gpa": null, "shear_modulus_gpa": null, "electronic_dielectric_constant": 11.053, "hse06_gap_between_levels_at_gamma_ev": 1.237, "failures": [], "structure_relaxed_by_dft": {"cubic_cell_side_angstrom": 14.979, "positions_angstrom": {"Sb": [[11.047, 4.857, 4.921], [14.826, 14.877, 11.738], [4.977, 12.47, 14.426], [0.277, 3.179, 7.579], [1.957, 4.525, 11.164], [10.586, 14.22, 9.097], [9.06, 0.719, 5.008], [3.686, 0.658, 1.175], [8.911, 0.068, 0.378], [9.806, 3.237, 8.257], [8.263, 2.622, 12.788], [2.913, 12.877, 10.619], [0.254, 4.292, 14.715], [8.663, 11.38, 5.251], [3.014, 12.347, 2.892], [13.594, 7.316, 13.445], [3.647, 0.239, 7.064], [4.266, 8.214, 1.879], [6.844, 14.089, 10.542], [11.177, 9.499, 10.95], [11.448, 4.575, 0.37], [4.44, 4.245, 13.91], [8.136, 10.678, 12.757], [7.058, 3.642, 5.251], [8.853, 8.652, 2.131], [3.62, 2.111, 3.705], [2.316, 10.958, 6.919], [14.333, 3.578, 3.641], [14.148, 11.681, 4.811], [0.518, 8.568, 3.285], [3.906, 1.868, 10.501], [0.61, 7.871, 9.863], [12.034, 10.659, 7.398], [3.755, 5.605, 6.066]], "Se": [[6.53, 5.7, 14.573], [12.461, 14.453, 7.308], [1.596, 14.407, 2.191], [10.654, 13.818, 4.041], [6.166, 5.302, 7.019], [3.074, 11.128, 0.586], [0.34, 11.126, 2.523], [4.72, 14.81, 11.966], [1.1, 13.079, 5.905], [9.966, 11.56, 8.704], [1.349, 10.878, 9.346], [9.154, 11.124, 2.72], [2.835, 3.79, 7.71], [14.811, 9.494, 6.035], [10.378, 1.339, 13.65], [14.584, 5.547, 10.827], [12.567, 0.025, 0.895], [0.729, 2.569, 1.68], [1.234, 0.115, 9.576], [0.371, 1.815, 5.403], [6.719, 10.612, 14.926], [3.989, 10.835, 12.221], [13.051, 3.338, 13.743], [8.608, 14.811, 7.448], [1.471, 13.129, 12.79], [8.168, 1.325, 10.537], [5.513, 3.712, 11.548], [6.706, 1.082, 14.433], [8.436, 13.233, 12.477], [10.678, 5.545, 7.442], [12.571, 8.63, 8.914], [5.518, 1.319, 8.53], [13.307, 5.787, 1.682], [1.501, 2.607, 13.015], [3.012, 8.83, 4.102], [5.115, 0.394, 4.927], [5.311, 13.749, 1.979], [13.063, 12.948, 10.889], [11.009, 2.264, 5.735], [11.292, 7.274, 12.253], [2.881, 6.164, 12.992], [0.902, 5.55, 4.503], [8.636, 5.24, 3.963], [5.543, 3.852, 3.133], [11.265, 2.798, 2.262], [3.317, 7.785, 7.445]], "Te": [[11.651, 11.162, 14.378], [6.724, 8.061, 3.989], [11.052, 8.106, 3.906], [0.069, 9.368, 12.229], [3.424, 7.203, 9.971], [5.976, 10.541, 5.048], [6.4, 7.62, 12.855], [12.051, 2.165, 9.591], [9.639, 8.822, 6.161], [13.638, 13.054, 14.637], [6.107, 10.223, 10.817], [14.011, 12.715, 8.555], [8.754, 2.388, 2.007], [12.615, 8.894, 0.684], [14.282, 5.635, 6.538], [8.736, 8.639, 9.655], [1.595, 7.67, 0.685], [12.942, 14.729, 3.407], [10.53, 4.072, 10.98], [7.718, 6.33, 10.75], [3.125, 5.62, 1.937], [4.674, 12.638, 7.565]]}}, "notes_on_the_results": {"why_null": "Values of youngs_modulus_gpa, bulk_modulus_gpa and shear_modulus_gpa that aren't known to be sound are left out."}, "run_times": ["melt and quench on a learned NEP in LAMMPS, and an anneal on PET-MAD-S 1.6, of which only 4 hot melts are used here, 6 runs (98 to 102 atoms): 1,035 to 1,660 s each on 4 vCPUs (AMD EPYC).", "r²SCAN+rVV10 dynamics in the DFT code, for one of a quench's four stages, 16 runs (98 to 102 atoms): 164 to 405 s each on one H100.", "r²SCAN+rVV10 relaxation, 4 runs (98 to 102 atoms): 329 to 728 s each on 8 vCPUs (Intel Xeon).", "r²SCAN optical spectrum and HSE06 levels in the DFT code, 4 runs (98 to 102 atoms): 134 to 274 s each on 16 vCPUs (AMD EPYC, Intel Xeon).", "r²SCAN+rVV10 elastic constants in the DFT code, with the ions' moves proposed by the learned potential PET-MAD-S 1.6, 4 runs (98 to 102 atoms): 158 to 251 s each on 16 vCPUs (AMD EPYC).", "r²SCAN response to a field in the DFT code, 4 runs (98 to 102 atoms): 23 to 25 s each on one H100.", "r²SCAN+rVV10 force constants in the DFT code, along moves proposed by the learned potential PET-MAD-S 1.6, 4 runs (98 to 102 atoms): 136 to 289 s each on 16 vCPUs (AMD EPYC, Intel Xeon)."]}